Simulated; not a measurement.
{"formula": "Sr2CaMoO6", "space_group": "C2/m", "property": "orbital make-up of the electronic states", "method": {"name": "r²SCAN, with Löwdin's projections of the states", "program": "our DFT code", "known_error": "In our tests on 61 crystals, our DFT code and VASP agreed within 0.05 eV on a centre and 1 point on a share nine times in ten, but another choice of orbitals often changes a share by 10 to 60% of itself, and typically moves a centre by 0.1 eV, or by 0.3 for an early metal's d and 0.7 for a metal's p."}, "notes": ["Our DFT code projects the states on free atoms' orbitals, made orthogonal by Löwdin's method, and our own script averages over energy, so counts and shares are approximate.", "A shell's centre is the mean energy of the middle 80% of its filled states, over all its element's atoms, and its marks are the means around their 10% and 90% points. Its count includes its share of the bonds, so a formally empty shell has one too.", "What a shell has below the lowest energy that is counted, as in the 2s bands of N, O and F, is left out, so its count can be short.", "Energies are from the valence-band top, and states are counted down to −12 eV. A shell may have gaps between its marks, so its centre is a mean and needn't be a level. Weight in a distant band can pull a mark far out, and the centre too.", "The shares of the highest filled and the lowest empty state are means over any states that are degenerate with them. Those within 0.3 eV can differ, since a flatter band nearby can outweigh that state.", "The rest of the states lies in shells that aren't named, such as most elements' outer s, or in no orbital, as between the atoms. Most metals' empty p shells aren't projected on, so their neighbours' counts and shares take in part of that weight.", "The empty d shells of Sr and Ca are projected on for the shares, and not for the counts.", "The d shells of Sr and Ca are wide enough to take in part of the neighbours' states, so their weight in the filled states can be too high.", "The remaining notes are on the crystal's structure and ground state.", "The gap in r²SCAN is typically 20 to 30% too narrow, by our tests."], "structure": {"cell": {"a": 9.947, "b": 5.778, "c": 5.852, "beta": 124.75}, "sites": [["Sr", "4i", 0.2472, 0, 0.734], ["Ca", "2a", 0, 0, 0], ["Mo", "2d", 0, 0.5, 0.5], ["O", "4i", 0.2755, 0, 0.1862], ["O", "8j", 0.0505, 0.2669, 0.3255]], "relaxed_in": "r²SCAN", "starting_structure": "a calculated one from the Alexandria database"}, "values": {"filled_shells": {"Mo 4d": {"electrons_per_atom": 3.3, "centre_eV": -3.91, "lower_mark_eV": -4.3, "upper_mark_eV": -3.5}, "O 2p": {"electrons_per_atom": 5.1, "centre_eV": -1.7, "lower_mark_eV": -4.0, "upper_mark_eV": -0.3}}, "shares_within_0.3_eV_of_the_valence_band_top_percent": {"O 2p": 95, "Sr 4d": 2, "Ca 3d": 1, "the rest": 2}, "shares_within_0.3_eV_of_the_conduction_band_bottom_percent": {"Mo 4d": 62, "O 2p": 21, "Ca 3d": 7, "Sr 4d": 6, "the rest": 4}, "shares_of_the_highest_filled_state_percent": {"O 2p": 96, "Sr 4d": 2, "the rest": 2}, "shares_of_the_lowest_empty_state_percent": {"Mo 4d": 65, "O 2p": 14, "Ca 3d": 9, "Sr 4d": 8, "the rest": 5}}, "ground_state": {"method": "r²SCAN", "program": "our DFT code", "energy_above_hull_meV_per_atom": 10, "magnetic_order": "none"}, "notes_on_the_results": {"notes": ["The remaining notes are on the crystal's structure and ground state.", "The crystal lies 10 meV per atom above another structure of this formula, a measured one (COD 1536764) in space group P2_1/c."]}, "run_times": {"this_property": ["Our DFT code, r²SCAN single point with density of states, 2 runs (10 atoms, 6×6×6 k-mesh, 14×14×14 k-mesh for the density of states): 24 to 30 s each on 16 vCPUs (AMD EPYC).", "Of these, the runs added for the analysis of the shells (methods run: r²SCAN) used 8.0 vCPU-minutes.", "Of these, the runs added for the analysis of the band edges (methods run: r²SCAN) used 6.4 vCPU-minutes.", "A calculation may also rest on runs that weren't added for it."]}}